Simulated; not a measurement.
{"formula": "Sr2Ag15Zn2", "space_group": "R-3m", "property": "Bader charges", "method": {"name": "r²SCAN, with Bader's analysis of the density", "program": "our DFT code", "known_error": "In our tests on over 100 crystals, our DFT code's and VASP's mean charges of an element differed by 0.01 e in the median, and by about 0.3 e at most, in perchlorates, where our DFT code's match a calculation with all the electrons."}, "notes": ["Sites are numbered by element in the order of the structure's list, and are given only where an element's atoms differ by 0.05 e or more.", "A Bader charge is not an oxidation state: in a salt it's usually smaller, and in an alloy it also counts how the atoms share the space.", "Our own script averages the atoms' charges, and gives any maximum of the density on a bond between two like atoms of a non-metal or metalloid to those atoms.", "Electrons between the atoms, as in an electride, count as an atom's unless the density has a maximum there."], "values": {"mean_charges_e": {"Sr": 1.44, "Ag": -0.21, "Zn": 0.12}, "charges_of_unlike_sites_e": {"Ag1": -0.17, "Ag2": -0.2, "Ag3": -0.24}, "mean_basin_volumes_Å3": {"Sr": 19.9, "Ag": 20.2, "Zn": 17.5}}, "structure": {"cell": {"a": 9.623, "c": 14.123}, "sites": [["Sr", "6c", 0, 0, 0.3416], ["Ag", "9d", 0.5, 0, 0.5], ["Ag", "18f", 0.2993, 0, 0], ["Ag", "18h", 0.1658, 0.8342, 0.1791], ["Zn", "6c", 0, 0, 0.0936]], "relaxed_in": "r²SCAN", "starting_structure": "a calculated one from the Alexandria database"}, "ground_state": {"method": "r²SCAN", "program": "our DFT code", "energy_above_hull_meV_per_atom": 43, "magnetic_order": "none"}, "run_times": {"this_property": ["Our DFT code, r²SCAN single point with Bader charges (19 atoms, 256 k-points): 29 s on 16 vCPUs (Intel Xeon)."]}}